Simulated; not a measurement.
{"formula": "VCoP", "space_group": "Pnma", "property": "surface energy and work function", "of": {"face": "(2 1 0)", "termination": "P, with V at 0.19 Å beneath it as cut"}, "method": {"name": "r²SCAN on a slab", "program": "dft", "known_error": "In our r²SCAN tests on four faces of Fe and Ni, work functions were 0.25 to 1.0 eV too low, and Fe's mean surface energy matched measurement; other magnets' are untested."}, "notes": ["Those differ slightly, which adds to the error of any difference between the runs, and can by itself fail a check.", "The slab was started in the crystal's magnetic order, and no other was tried at the face.", "The surface stress is rough: in our test on one face of a metal, it went from 0.8 to 1.9 N/m with the mesh and the thickness.", "The moments are sizes, for each element's outermost atoms, however deep those lie. Each is within a sphere whose radius is about 0.4 of its atom's shortest bond, so a change in that bond at the face changes the value by that alone.", "The slab is bare and stoichiometric. A learned potential (PET-OMat) chose its cut and starting positions, from which r²SCAN relaxed it. A reconstruction may have been missed, and no other thickness was tried.", "The remaining notes are on the crystal's structure and ground state.", "r²SCAN can give a metal moments that are too large, or that the real one lacks, and can choose the wrong order."], "caution": "The crystal's structure or ground state is in some doubt; see the notes after the results.", "structure": {"cell": {"a": 5.818, "b": 3.544, "c": 6.622}, "sites": [["V", "4c", 0.0262, 0.25, 0.1728], ["Co", "4c", 0.1405, 0.25, 0.5619], ["P", "4c", 0.2661, 0.25, 0.8759]], "relaxed_in": "r²SCAN", "starting_structure": "a calculated one from the Materials Project", "slab": {"atoms": 60, "thickness_A": 11.2, "surface_cell": {"a": 6.62, "b": 9.17, "gamma": 90.0}}}, "values": {"surface_energy_J_per_m2": 2.06, "work_function_eV": 4.51, "tensile_surface_stress_averaged_over_directions_N_per_m": 1.9, "outer_atoms_move_out_from_slab_middle_A": {"P": 0.02}, "moment_within_spheres_of_topmost_atoms_μB": {"V": 1.48}, "their_moment_within_spheres_in_the_crystal_μB": {"V": 1.23}}, "ground_state": {"method": "r²SCAN", "program": "dft", "energy_above_hull_meV_per_atom": 0, "magnetic_order": "antiferromagnetic"}, "notes_on_the_results": {"notes": ["The cut breaks 19.8 V–Co (2.68 to 2.73 Å), 13.2 Co–P (2.22 to 2.23 Å), 13.2 V–P (2.48 to 2.53 Å), 9.9 V–V (2.91 to 3.08 Å) and 3.3 Co–Co (2.55 Å) bonds per nm², for the two new faces together.", "The remaining notes are on the crystal's structure and ground state.", "The ground state's bands, in r²SCAN, touch or overlap only slightly, and that functional can close a real gap."]}, "run_times": {"this_property": ["The learned potential PET-OMat, first guess at the structure, which DFT may not use (12 atoms): 10 s on 4 vCPUs (AMD EPYC).", "The learned potential PET-OMat, screening and relaxations of candidate slabs, 3 runs (at most 96 atoms): from 48 s (1 face) to 4.0 min (13 faces) on 16 vCPUs (AMD EPYC), summing to 5.6 min.", "r²SCAN relaxation in a fixed cell, 2 runs (spin-polarised, cell with vacuum, 5 steps): 2.1 min (24 atoms, 77 k-points) and 4.3 min (60 atoms, 24 k-points) on 16 vCPUs (AMD EPYC).", "r²SCAN single point, 6 runs (spin-polarised): from 80 s (12 atoms, 1,728 k-points) to 8.3 min (60 atoms, 54 k-points, cell with vacuum) on 16 vCPUs (AMD EPYC), summing to 18 min.", "r²SCAN relaxation in a fixed cell, with its SCF unconverged (24 atoms, 66 k-points, spin-polarised, cell with vacuum, 4 steps): 23 min on 16 vCPUs (AMD EPYC).", "r²SCAN relaxation in a fixed cell (24 atoms, 66 k-points, spin-polarised, cell with vacuum, 9 steps): 41 min on 32 vCPUs (AMD EPYC).", "Together these used 36 vCPU-hours.", "These runs were for 3 cuts of its faces together."]}}